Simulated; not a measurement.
{"series": "abstraction by a radical, as the reaction changes (crystal: 4H-SiC; face: (0001) with bilayer steps; cover of the other sites: H; at a surface C atom at a step's edge)", "what_changes": "the reaction", "about": "These values are gathered from the members' own records, and the series may have further members that aren't given here. A pair of members is compared in the methods that have both. The methods disagree on it if two put it in opposite orders, each by more than any stated margin, and it's otherwise too close to tell if one is within that margin. Signs are counted likewise. A percentage is null where the mean size is within the margin. Agreement between methods doesn't show that they're right.", "quantities": [{"quantity": "the barrier from the lowest earlier minimum on the surface to the saddle, in eV", "methods_and_checks": ["Plane-wave PAW DFT on slabs in the DFT code, with no zero-point terms. A learned potential proposed the structures, r²SCAN+rVV10 converged them, and any other method is a single point on those. This sort of step missed our check against measurements. Against 3 measured activation energies for an H atom to take hydrogen from silicon or diamond, with zero-point terms added and the lowest of our mechanisms for each, r²SCAN+rVV10 was off by 0.15 eV on average (131% of their mean size), and too low in each. Most of that error is diamond's, as silicon has almost no barrier. RPBE has no dispersion term, so can put a state that dispersion binds, as it does a large adsorbed molecule, far too high. The methods' agreement is therefore also counted without it. A value “on a cluster” is a hybrid's on the slab, corrected to the named method on a cluster that is cut from it, and so isn't independent of that hybrid's."], "members": [{"member": "CH₃(g) + H* → CH₄(g)", "r²SCAN+rVV10": 0.44, "CCSD(T) on a cluster": 0.59, "HSE06-D3(BJ)": 0.45, "rev-vdW-DF2": 0.31, "RPBE": 0.51, "ωB97M-V": 0.6}, {"member": "Cl(g) + H* → HCl(g)", "note": "Other bonds changed too, so its value isn't this step's."}, {"member": "H(g) + H* → H₂(g)", "r²SCAN+rVV10": 0.2, "CCSD(T) on a cluster": 0.4, "HSE06-D3(BJ)": 0.3, "rev-vdW-DF2": 0.11, "RPBE": 0.17, "ωB97M-V": 0.38}, {"member": "NH₂(g) + H* → NH₃(g)", "r²SCAN+rVV10": 0.25, "CCSD(T) on a cluster": 0.51, "HSE06-D3(BJ)": 0.32, "rev-vdW-DF2": 0.1, "RPBE": 0.3, "ωB97M-V": 0.51}, {"member": "SiH₃(g) + H* → SiH₄(g)", "note": "Its own record lists a doubt.", "r²SCAN+rVV10": 0.65, "CCSD(T) on a cluster": 0.8, "HSE06-D3(BJ)": 0.69, "rev-vdW-DF2": 0.6, "RPBE": 0.76, "ωB97M-V": 0.77}], "agreement": {"margin": 0.03, "all methods but CCSD(T) on a cluster and RPBE": {"on_each_member's_sign": {"agree": 4, "disagree": 0}, "on_each_pair's_order": {"agree": 5, "disagree": 0, "too_close_to_tell": 1}}, "all methods": {"on_each_member's_sign": {"agree": 4, "disagree": 0}, "on_each_pair's_order": {"agree": 5, "disagree": 0, "too_close_to_tell": 1}}, "HSE06-D3(BJ) against r²SCAN+rVV10": {"on_each_member's_sign": {"agree": 4, "disagree": 0}, "on_each_pair's_order": {"agree": 5, "disagree": 0, "too_close_to_tell": 1}, "mean_difference": 0.055, "mean_absolute_difference_as_percent_of_the_mean_size": 14.3, "mean_absolute_difference_in_changes_between_members_as_percent_of_their_mean_size": 19.5}, "rev-vdW-DF2 against r²SCAN+rVV10": {"on_each_member's_sign": {"agree": 4, "disagree": 0}, "on_each_pair's_order": {"agree": 5, "disagree": 0, "too_close_to_tell": 1}, "mean_difference": -0.105, "mean_absolute_difference_as_percent_of_the_mean_size": 27.3, "mean_absolute_difference_in_changes_between_members_as_percent_of_their_mean_size": 22.1}, "ωB97M-V against r²SCAN+rVV10": {"on_each_member's_sign": {"agree": 4, "disagree": 0}, "on_each_pair's_order": {"agree": 6, "disagree": 0}, "mean_difference": 0.18, "mean_absolute_difference_as_percent_of_the_mean_size": 46.8, "mean_absolute_difference_in_changes_between_members_as_percent_of_their_mean_size": 28.6}, "CCSD(T) on a cluster against r²SCAN+rVV10": {"on_each_member's_sign": {"agree": 4, "disagree": 0}, "on_each_pair's_order": {"agree": 6, "disagree": 0}, "mean_difference": 0.19, "mean_absolute_difference_as_percent_of_the_mean_size": 49.4, "mean_absolute_difference_in_changes_between_members_as_percent_of_their_mean_size": 24.7}, "RPBE against r²SCAN+rVV10": {"on_each_member's_sign": {"agree": 4, "disagree": 0}, "on_each_pair's_order": {"agree": 6, "disagree": 0}, "mean_difference": 0.05, "mean_absolute_difference_as_percent_of_the_mean_size": 16.9, "mean_absolute_difference_in_changes_between_members_as_percent_of_their_mean_size": 28.6}}}, {"quantity": "the largest rise on the whole way from the reactants to the products, any desorption included, in eV", "methods_and_checks": ["Plane-wave PAW DFT on slabs in the DFT code, with no zero-point terms. A learned potential proposed the structures, r²SCAN+rVV10 converged them, and any other method is a single point on those. This sort of step missed our check against measurements. Against 3 measured activation energies for an H atom to take hydrogen from silicon or diamond, with zero-point terms added and the lowest of our mechanisms for each, r²SCAN+rVV10 was off by 0.15 eV on average (131% of their mean size), and too low in each. Most of that error is diamond's, as silicon has almost no barrier. RPBE has no dispersion term, so can put a state that dispersion binds, as it does a large adsorbed molecule, far too high. The methods' agreement is therefore also counted without it. A value “on a cluster” is a hybrid's on the slab, corrected to the named method on a cluster that is cut from it, and so isn't independent of that hybrid's."], "members": [{"member": "CH₃(g) + H* → CH₄(g)", "r²SCAN+rVV10": 0.44, "CCSD(T) on a cluster": 0.59, "HSE06-D3(BJ)": 0.45, "rev-vdW-DF2": 0.31, "RPBE": 0.55, "ωB97M-V": 0.6}, {"member": "Cl(g) + H* → HCl(g)", "note": "Other bonds changed too, so its value isn't this step's."}, {"member": "H(g) + H* → H₂(g)", "r²SCAN+rVV10": 0.2, "CCSD(T) on a cluster": 0.41, "HSE06-D3(BJ)": 0.3, "rev-vdW-DF2": 0.11, "RPBE": 0.26, "ωB97M-V": 0.42}, {"member": "NH₂(g) + H* → NH₃(g)", "r²SCAN+rVV10": 0.25, "CCSD(T) on a cluster": 0.51, "HSE06-D3(BJ)": 0.32, "rev-vdW-DF2": 0.24, "RPBE": 0.3, "ωB97M-V": 0.51}, {"member": "SiH₃(g) + H* → SiH₄(g)", "note": "Its own record lists a doubt.", "r²SCAN+rVV10": 0.65, "CCSD(T) on a cluster": 0.8, "HSE06-D3(BJ)": 0.84, "rev-vdW-DF2": 0.66, "RPBE": 0.84, "ωB97M-V": 0.77}], "agreement": {"margin": 0.03, "all methods but CCSD(T) on a cluster and RPBE": {"on_each_member's_sign": {"agree": 4, "disagree": 0}, "on_each_pair's_order": {"agree": 5, "disagree": 0, "too_close_to_tell": 1}}, "all methods": {"on_each_member's_sign": {"agree": 4, "disagree": 0}, "on_each_pair's_order": {"agree": 5, "disagree": 0, "too_close_to_tell": 1}}, "HSE06-D3(BJ) against r²SCAN+rVV10": {"on_each_member's_sign": {"agree": 4, "disagree": 0}, "on_each_pair's_order": {"agree": 5, "disagree": 0, "too_close_to_tell": 1}, "mean_difference": 0.0925, "mean_absolute_difference_as_percent_of_the_mean_size": 24.0, "mean_absolute_difference_in_changes_between_members_as_percent_of_their_mean_size": 37.0}, "rev-vdW-DF2 against r²SCAN+rVV10": {"on_each_member's_sign": {"agree": 4, "disagree": 0}, "on_each_pair's_order": {"agree": 6, "disagree": 0}, "mean_difference": -0.055, "mean_absolute_difference_as_percent_of_the_mean_size": 15.6, "mean_absolute_difference_in_changes_between_members_as_percent_of_their_mean_size": 32.5}, "ωB97M-V against r²SCAN+rVV10": {"on_each_member's_sign": {"agree": 4, "disagree": 0}, "on_each_pair's_order": {"agree": 6, "disagree": 0}, "mean_difference": 0.19, "mean_absolute_difference_as_percent_of_the_mean_size": 49.4, "mean_absolute_difference_in_changes_between_members_as_percent_of_their_mean_size": 31.2}, "CCSD(T) on a cluster against r²SCAN+rVV10": {"on_each_member's_sign": {"agree": 4, "disagree": 0}, "on_each_pair's_order": {"agree": 6, "disagree": 0}, "mean_difference": 0.193, "mean_absolute_difference_as_percent_of_the_mean_size": 50.0, "mean_absolute_difference_in_changes_between_members_as_percent_of_their_mean_size": 25.3}, "RPBE against r²SCAN+rVV10": {"on_each_member's_sign": {"agree": 4, "disagree": 0}, "on_each_pair's_order": {"agree": 6, "disagree": 0}, "mean_difference": 0.102, "mean_absolute_difference_as_percent_of_the_mean_size": 26.6, "mean_absolute_difference_in_changes_between_members_as_percent_of_their_mean_size": 30.5}}}, {"quantity": "the saddle's energy from the gas, in eV", "methods_and_checks": ["Plane-wave PAW DFT on slabs in the DFT code, with no zero-point terms. A learned potential proposed the structures, r²SCAN+rVV10 converged them, and any other method is a single point on those. This sort of step missed our check against measurements. Against 3 measured activation energies for an H atom to take hydrogen from silicon or diamond, with zero-point terms added and the lowest of our mechanisms for each, r²SCAN+rVV10 was off by 0.15 eV on average (131% of their mean size), and too low in each. Most of that error is diamond's, as silicon has almost no barrier. RPBE has no dispersion term, so can put a state that dispersion binds, as it does a large adsorbed molecule, far too high. The methods' agreement is therefore also counted without it. A value “on a cluster” is a hybrid's on the slab, corrected to the named method on a cluster that is cut from it, and so isn't independent of that hybrid's."], "members": [{"member": "CH₃(g) + H* → CH₄(g)", "r²SCAN+rVV10": 0.28, "CCSD(T) on a cluster": 0.42, "HSE06-D3(BJ)": 0.26, "rev-vdW-DF2": 0.14, "RPBE": 0.55, "ωB97M-V": 0.42}, {"member": "Cl(g) + H* → HCl(g)", "note": "Its own record lists a doubt. Its barrier is out of a deeper well, in which a bond has already changed.", "r²SCAN+rVV10": -0.39, "HSE06-D3(BJ)": -0.26, "rev-vdW-DF2": -0.46, "RPBE": -0.07, "ωB97M-V on a cluster": -0.01}, {"member": "H(g) + H* → H₂(g)", "r²SCAN+rVV10": 0.11, "CCSD(T) on a cluster": 0.41, "HSE06-D3(BJ)": 0.26, "rev-vdW-DF2": 0.01, "RPBE": 0.26, "ωB97M-V": 0.42}, {"member": "NH₂(g) + H* → NH₃(g)", "r²SCAN+rVV10": 0.03, "CCSD(T) on a cluster": 0.28, "HSE06-D3(BJ)": 0.1, "rev-vdW-DF2": -0.11, "RPBE": 0.29, "ωB97M-V": 0.27}, {"member": "SiH₃(g) + H* → SiH₄(g)", "note": "Its own record lists a doubt.", "r²SCAN+rVV10": 0.44, "CCSD(T) on a cluster": 0.56, "HSE06-D3(BJ)": 0.35, "rev-vdW-DF2": 0.36, "RPBE": 0.84, "ωB97M-V": 0.54}], "agreement": {"margin": 0.03, "all methods but CCSD(T) on a cluster and RPBE and ωB97M-V on a cluster": {"on_each_member's_sign": {"agree": 3, "disagree": 1, "too_close_to_tell": 1}, "on_each_pair's_order": {"agree": 9, "disagree": 0, "too_close_to_tell": 1}}, "all methods": {"on_each_member's_sign": {"agree": 2, "disagree": 1, "too_close_to_tell": 2}, "on_each_pair's_order": {"agree": 8, "disagree": 0, "too_close_to_tell": 2}}, "HSE06-D3(BJ) against r²SCAN+rVV10": {"on_each_member's_sign": {"agree": 4, "disagree": 0, "too_close_to_tell": 1}, "on_each_pair's_order": {"agree": 9, "disagree": 0, "too_close_to_tell": 1}, "mean_difference": 0.048, "mean_absolute_difference_as_percent_of_the_mean_size": 36.8, "mean_absolute_difference_in_changes_between_members_as_percent_of_their_mean_size": 33.0}, "rev-vdW-DF2 against r²SCAN+rVV10": {"on_each_member's_sign": {"agree": 3, "disagree": 0, "too_close_to_tell": 2}, "on_each_pair's_order": {"agree": 10, "disagree": 0}, "mean_difference": -0.106, "mean_absolute_difference_as_percent_of_the_mean_size": 42.4, "mean_absolute_difference_in_changes_between_members_as_percent_of_their_mean_size": 10.5}, "ωB97M-V against r²SCAN+rVV10": {"on_each_member's_sign": {"agree": 3, "disagree": 0, "too_close_to_tell": 1}, "on_each_pair's_order": {"agree": 5, "disagree": 0, "too_close_to_tell": 1}, "mean_difference": 0.198, "mean_absolute_difference_as_percent_of_the_mean_size": 91.9, "mean_absolute_difference_in_changes_between_members_as_percent_of_their_mean_size": 52.1}, "RPBE against r²SCAN+rVV10": {"on_each_member's_sign": {"agree": 4, "disagree": 0, "too_close_to_tell": 1}, "on_each_pair's_order": {"agree": 9, "disagree": 0, "too_close_to_tell": 1}, "mean_difference": 0.28, "mean_absolute_difference_as_percent_of_the_mean_size": 112.0, "mean_absolute_difference_in_changes_between_members_as_percent_of_their_mean_size": 29.3}, "CCSD(T) on a cluster against r²SCAN+rVV10": {"on_each_member's_sign": {"agree": 3, "disagree": 0, "too_close_to_tell": 1}, "on_each_pair's_order": {"agree": 5, "disagree": 0, "too_close_to_tell": 1}, "mean_difference": 0.203, "mean_absolute_difference_as_percent_of_the_mean_size": 94.2, "mean_absolute_difference_in_changes_between_members_as_percent_of_their_mean_size": 46.4}}}, {"quantity": "the adsorption energy, in eV", "methods_and_checks": ["Plane-wave PAW DFT on slabs in the DFT code, with no zero-point terms. A learned potential proposed the structures, r²SCAN+rVV10 converged them, and any other method is a single point on those. This sort of step missed our check against measurements. Against 3 measured activation energies for an H atom to take hydrogen from silicon or diamond, with zero-point terms added and the lowest of our mechanisms for each, r²SCAN+rVV10 was off by 0.15 eV on average (131% of their mean size), and too low in each. Most of that error is diamond's, as silicon has almost no barrier. RPBE has no dispersion term, so can put a state that dispersion binds, as it does a large adsorbed molecule, far too high. The methods' agreement is therefore also counted without it. A value “on a cluster” is a hybrid's on the slab, corrected to the named method on a cluster that is cut from it, and so isn't independent of that hybrid's."], "members": [{"member": "CH₃(g) + H* → CH₄(g)", "r²SCAN+rVV10": -0.16, "CCSD(T) on a cluster": -0.17, "HSE06-D3(BJ)": -0.19, "rev-vdW-DF2": -0.17, "RPBE": 0.04, "ωB97M-V": -0.18}, {"member": "Cl(g) + H* → HCl(g)", "note": "Its own record lists a doubt. Its barrier is out of a deeper well, in which a bond has already changed.", "r²SCAN+rVV10": -0.5, "HSE06-D3(BJ)": -0.26, "rev-vdW-DF2": -0.71, "RPBE": -0.37, "ωB97M-V on a cluster": -0.16}, {"member": "H(g) + H* → H₂(g)", "r²SCAN+rVV10": -0.09, "CCSD(T) on a cluster": 0.01, "HSE06-D3(BJ)": -0.04, "rev-vdW-DF2": -0.1, "RPBE": 0.08, "ωB97M-V": 0.03}, {"member": "NH₂(g) + H* → NH₃(g)", "r²SCAN+rVV10": -0.22, "CCSD(T) on a cluster": -0.23, "HSE06-D3(BJ)": -0.22, "rev-vdW-DF2": -0.21, "RPBE": 0.0, "ωB97M-V": -0.24}, {"member": "SiH₃(g) + H* → SiH₄(g)", "note": "Its own record lists a doubt.", "r²SCAN+rVV10": -0.21, "CCSD(T) on a cluster": -0.24, "HSE06-D3(BJ)": -0.34, "rev-vdW-DF2": -0.24, "RPBE": 0.08, "ωB97M-V": -0.24}], "agreement": {"margin": 0.03, "all methods but CCSD(T) on a cluster and RPBE and ωB97M-V on a cluster": {"on_each_member's_sign": {"agree": 4, "disagree": 0, "too_close_to_tell": 1}, "on_each_pair's_order": {"agree": 7, "disagree": 1, "too_close_to_tell": 2}}, "all methods": {"on_each_member's_sign": {"agree": 1, "disagree": 3, "too_close_to_tell": 1}, "on_each_pair's_order": {"agree": 5, "disagree": 3, "too_close_to_tell": 2}}, "HSE06-D3(BJ) against r²SCAN+rVV10": {"on_each_member's_sign": {"agree": 5, "disagree": 0}, "on_each_pair's_order": {"agree": 7, "disagree": 1, "too_close_to_tell": 2}, "mean_difference": 0.026, "mean_absolute_difference_as_percent_of_the_mean_size": 38.1, "mean_absolute_difference_in_changes_between_members_as_percent_of_their_mean_size": 93.2}, "rev-vdW-DF2 against r²SCAN+rVV10": {"on_each_member's_sign": {"agree": 5, "disagree": 0}, "on_each_pair's_order": {"agree": 9, "disagree": 0, "too_close_to_tell": 1}, "mean_difference": -0.05, "mean_absolute_difference_as_percent_of_the_mean_size": 22.9, "mean_absolute_difference_in_changes_between_members_as_percent_of_their_mean_size": 52.3}, "ωB97M-V against r²SCAN+rVV10": {"on_each_member's_sign": {"agree": 3, "disagree": 0, "too_close_to_tell": 1}, "on_each_pair's_order": {"agree": 5, "disagree": 0, "too_close_to_tell": 1}, "mean_difference": 0.0125, "mean_absolute_difference_as_percent_of_the_mean_size": 27.9, "mean_absolute_difference_in_changes_between_members_as_percent_of_their_mean_size": 102.3}, "RPBE against r²SCAN+rVV10": {"on_each_member's_sign": {"agree": 1, "disagree": 3, "too_close_to_tell": 1}, "on_each_pair's_order": {"agree": 7, "disagree": 1, "too_close_to_tell": 2}, "mean_difference": 0.202, "mean_absolute_difference_as_percent_of_the_mean_size": 85.6, "mean_absolute_difference_in_changes_between_members_as_percent_of_their_mean_size": 42.0}, "CCSD(T) on a cluster against r²SCAN+rVV10": {"on_each_member's_sign": {"agree": 3, "disagree": 0, "too_close_to_tell": 1}, "on_each_pair's_order": {"agree": 5, "disagree": 0, "too_close_to_tell": 1}, "mean_difference": 0.0125, "mean_absolute_difference_as_percent_of_the_mean_size": 22.1, "mean_absolute_difference_in_changes_between_members_as_percent_of_their_mean_size": 88.6}}}, {"quantity": "the reaction energy, in eV", "methods_and_checks": ["Plane-wave PAW DFT on slabs in the DFT code, with no zero-point terms. A learned potential proposed the structures, r²SCAN+rVV10 converged them, and any other method is a single point on those. This sort of step missed our check against measurements. Against 3 measured activation energies for an H atom to take hydrogen from silicon or diamond, with zero-point terms added and the lowest of our mechanisms for each, r²SCAN+rVV10 was off by 0.15 eV on average (131% of their mean size), and too low in each. Most of that error is diamond's, as silicon has almost no barrier. RPBE has no dispersion term, so can put a state that dispersion binds, as it does a large adsorbed molecule, far too high. The methods' agreement is therefore also counted without it. A value “on a cluster” is a hybrid's on the slab, corrected to the named method on a cluster that is cut from it, and so isn't independent of that hybrid's."], "members": [{"member": "CH₃(g) + H* → CH₄(g)", "r²SCAN+rVV10": -0.26, "CCSD(T) on a cluster": -0.18, "HSE06-D3(BJ)": -0.26, "rev-vdW-DF2": -0.36, "RPBE": -0.41, "ωB97M-V": -0.2}, {"member": "Cl(g) + H* → HCl(g)", "note": "Its own record lists a doubt. Its barrier is out of a deeper well, in which a bond has already changed.", "r²SCAN+rVV10": -0.19, "HSE06-D3(BJ)": -0.07, "rev-vdW-DF2": -0.17, "RPBE": -0.24, "ωB97M-V on a cluster": 0.02}, {"member": "H(g) + H* → H₂(g)", "r²SCAN+rVV10": -0.25, "CCSD(T) on a cluster": -0.07, "HSE06-D3(BJ)": -0.04, "rev-vdW-DF2": -0.33, "RPBE": -0.32, "ωB97M-V": -0.03}, {"member": "NH₂(g) + H* → NH₃(g)", "r²SCAN+rVV10": -0.4, "CCSD(T) on a cluster": -0.29, "HSE06-D3(BJ)": -0.37, "rev-vdW-DF2": -0.5, "RPBE": -0.51, "ωB97M-V": -0.31}, {"member": "SiH₃(g) + H* → SiH₄(g)", "note": "Its own record lists a doubt.", "r²SCAN+rVV10": 0.42, "CCSD(T) on a cluster": 0.51, "HSE06-D3(BJ)": 0.5, "rev-vdW-DF2": 0.43, "RPBE": 0.37, "ωB97M-V": 0.48}], "agreement": {"margin": 0.03, "all methods but CCSD(T) on a cluster and RPBE and ωB97M-V on a cluster": {"on_each_member's_sign": {"agree": 4, "disagree": 0, "too_close_to_tell": 1}, "on_each_pair's_order": {"agree": 8, "disagree": 0, "too_close_to_tell": 2}}, "all methods": {"on_each_member's_sign": {"agree": 3, "disagree": 0, "too_close_to_tell": 2}, "on_each_pair's_order": {"agree": 8, "disagree": 0, "too_close_to_tell": 2}}, "HSE06-D3(BJ) against r²SCAN+rVV10": {"on_each_member's_sign": {"agree": 5, "disagree": 0}, "on_each_pair's_order": {"agree": 8, "disagree": 0, "too_close_to_tell": 2}, "mean_difference": 0.088, "mean_absolute_difference_as_percent_of_the_mean_size": 28.9, "mean_absolute_difference_in_changes_between_members_as_percent_of_their_mean_size": 29.8}, "rev-vdW-DF2 against r²SCAN+rVV10": {"on_each_member's_sign": {"agree": 5, "disagree": 0}, "on_each_pair's_order": {"agree": 9, "disagree": 0, "too_close_to_tell": 1}, "mean_difference": -0.05, "mean_absolute_difference_as_percent_of_the_mean_size": 20.4, "mean_absolute_difference_in_changes_between_members_as_percent_of_their_mean_size": 20.5}, "ωB97M-V against r²SCAN+rVV10": {"on_each_member's_sign": {"agree": 3, "disagree": 0, "too_close_to_tell": 1}, "on_each_pair's_order": {"agree": 5, "disagree": 0, "too_close_to_tell": 1}, "mean_difference": 0.108, "mean_absolute_difference_as_percent_of_the_mean_size": 32.3, "mean_absolute_difference_in_changes_between_members_as_percent_of_their_mean_size": 20.6}, "RPBE against r²SCAN+rVV10": {"on_each_member's_sign": {"agree": 5, "disagree": 0}, "on_each_pair's_order": {"agree": 9, "disagree": 0, "too_close_to_tell": 1}, "mean_difference": -0.086, "mean_absolute_difference_as_percent_of_the_mean_size": 28.3, "mean_absolute_difference_in_changes_between_members_as_percent_of_their_mean_size": 15.2}, "CCSD(T) on a cluster against r²SCAN+rVV10": {"on_each_member's_sign": {"agree": 4, "disagree": 0}, "on_each_pair's_order": {"agree": 5, "disagree": 0, "too_close_to_tell": 1}, "mean_difference": 0.115, "mean_absolute_difference_as_percent_of_the_mean_size": 34.6, "mean_absolute_difference_in_changes_between_members_as_percent_of_their_mean_size": 13.0}}}]}